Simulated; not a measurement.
{"material": "amorphous Sr₀.₇Zr₀.₃O₁.₃ on monolayer WS₂", "family": "amorphous insulators on monolayer channels", "design": {"channel": "WS2", "host": "Sr", "guest": "Zr", "share": 0.3, "nitrogen": 0}, "what": "one periodic stack of amorphous Sr₀.₇Zr₀.₃O₁.₃ and monolayer WS₂, with two interfaces", "formula": "Sr33W12Zr14H8O65S24", "method": "A stack is periodic, with one perfect trigonal prismatic sheet of 12 formula units between the two faces of a film of the insulator. The film was melted and quenched alone by the learned potential PET-MAD, with every mass set to 25 u, and four hydrogens on each face, which extra anions balance (two H₂O in an oxide). Restraints kept it within 21 Å, the anions apart, and each hydrogen on an anion near its face. That potential, with D3's dispersion, laid the sheet on the film and set the stack's height. Then r²SCAN+rVV10 relaxed its atoms for up to about eight steps at Γ, and r²SCAN at one other k-point lined up the sheet and the film's middle by the potentials at their atoms. The insulator's edges are medians over 6 cells of the glass alone, which PET-MAD quenched and r²SCAN relaxed. They are from PBE0 with 1/ε∞ of exact exchange, in one snapshot of PET-MAD's zero-point and 300 K vibrations. The sheet is cut from the 2H crystal, as r²SCAN+rVV10 relaxes that. Its edges are the free sheet's in HSE06, each moved as spin–orbit coupling moves r²SCAN's. The code is our DFT code, but for the crystal, the spin–orbit shifts and the glass's ε∞, which are VASP's.", "check_against_measurements": {"summary": "This method failed its check, against 20 barriers for holes by photoemission on MoS₂ and WS₂ of one or more layers. A change of insulator was 1.31 eV off (root mean square), where 0.5 was allowed and predicting no change gives 1.28. The values were 1.0 eV off, and the worst, one each of TiO₂ and ZnO, 2.5 eV. Three changes of channel on silica were 0.95 eV off, against 0.57. Six conduction edges by internal photoemission were from 0.4 eV too low to 1.4 eV too high. These figures are from before hydrogen was tethered to the anions in the melt. The channel's gap, which the barrier for electrons subtracts, is unchecked, as are the density, the permittivity and the bonds.", "properties": {}}, "caveats": ["The barriers rest on the dipoles of the film's faces, which the potential and the assumed amount of hydrogen set, and the standard errors leave that out. The potential feels no long-range field, and nothing keeps a film unpolarised. So a stack's barriers are for the film's middle, between faces whose own can differ by 2 eV. An insulator that is grown on a sheet may meet it quite differently, and its screening of the sheet's gap isn't included.", "A stack has a gap if r²SCAN gives it over 0.3 eV at its one k-point. The others are averaged in, and the mean is unsound if they are the majority.", "By our own rule, a cell is partly crystallised if its cations' strongest Bragg peak is over half a perfect crystal's. Glassy ones have 0.15 to 0.4 of it, and some lie between.", "The hybrid's gaps of these glasses can miss those of real films by about 2 eV either way. Silica's is 9.9 eV against a measured 8.9 (Afanas'ev and Stesmans, 2000).", "The quick quench leaves defects in some films, such as molecules of water, or silicon with under four anions."], "this_stack": {"electron_barrier_ev": 3.246, "hole_barrier_ev": -0.251, "r2scan_gap_at_one_k_point_ev": 0.868}, "mean_of_all_stacks": {"electron_barrier_ev": 3.346, "hole_barrier_ev": -0.35, "percent_with_a_gap": 86.667}, "partly_crystallised": false, "strongest_bragg_peak_of_the_cations": 0.295, "closest_pair_across_without_hydrogen": {"atoms": "S–O", "angstrom": 2.59}, "hydrogens_on_no_anion": 0, "oxygens_with_two_or_more_hydrogens": 0, "quench_ps": 15.6, "structure_from_learned_potential": {"lattice_angstrom": [[10.97, 0.0, 0.0], [-5.485, 9.5, 0.0], [0.0, 0.0, 26.194]], "sites_fractional": [["W", 0.1881, 0.6763, 0.056], ["S", 0.8565, 0.3437, 0.9958], ["S", 0.8541, 0.3425, 0.1149], ["W", 0.3563, 0.0082, 0.0537], ["S", 0.0221, 0.6747, 0.9952], ["S", 0.0209, 0.6769, 0.115], ["W", 0.1882, 0.1755, 0.0544], ["S", 0.8543, 0.8418, 0.9956], ["S", 0.8562, 0.8432, 0.1147], ["W", 0.354, 0.508, 0.0569], ["S", 0.0217, 0.1759, 0.9957], ["S", 0.0215, 0.174, 0.1147], ["W", 0.5197, 0.8407, 0.0565], ["S", 0.1887, 0.5092, 0.9975], ["S", 0.1867, 0.5087, 0.1161], ["W", 0.522, 0.3427, 0.0545], ["S", 0.1875, 0.0082, 0.9944], ["S", 0.1902, 0.0081, 0.1114], ["W", 0.6883, 0.6749, 0.0558], ["S", 0.3541, 0.3434, 0.9953], ["S", 0.3542, 0.3394, 0.1147], ["W", 0.8555, 0.0087, 0.0549], ["S", 0.5192, 0.6736, 0.9979], ["S", 0.5223, 0.6755, 0.1162], ["W", 0.6886, 0.1772, 0.0548], ["S", 0.3557, 0.8399, 0.9953], ["S", 0.3548, 0.8444, 0.1154], ["W", 0.8549, 0.5097, 0.0552], ["S", 0.5231, 0.1761, 0.9944], ["S", 0.521, 0.1753, 0.1139], ["W", 0.0211, 0.8409, 0.0543], ["S", 0.6888, 0.5104, 0.9951], ["S", 0.6878, 0.5083, 0.1148], ["W", 0.0213, 0.3419, 0.0559], ["S", 0.6855, 0.0065, 0.9973], ["S", 0.6897, 0.0119, 0.1137], ["O", 0.5096, 0.5275, 0.8304], ["O", 0.7737, 0.2004, 0.5704], ["Sr", 0.096, 0.5306, 0.7856], ["O", 0.9669, 0.6245, 0.5264], ["Sr", 0.6345, 0.3314, 0.4512], ["Sr", 0.4552, 0.4654, 0.3874], ["Sr", 0.1358, 0.836, 0.6787], ["O", 0.8666, 0.8144, 0.2887], ["O", 0.1029, 0.7958, 0.3774], ["O", 0.5687, 0.7166, 0.7477], ["O", 0.6481, 0.8394, 0.5358], ["O", 0.6713, 0.3635, 0.552], ["Sr", 0.2798, 0.3291, 0.8497], ["Zr", 0.4206, 0.1628, 0.3528], ["O", 0.3736, 0.0897, 0.2799], ["Sr", 0.193, 0.7327, 0.5762], ["O", 0.2476, 0.2516, 0.5317], ["O", 0.5242, 0.4893, 0.4766], ["Zr", 0.8872, 0.4193, 0.5461], ["Zr", 0.8054, 0.8843, 0.3476], ["O", 0.2757, 0.5095, 0.7445], ["Sr", 0.9132, 0.8052, 0.5674], ["O", 0.017, 0.4161, 0.3349], ["O", 0.1495, 0.7744, 0.7742], ["O", 0.9904, 0.2359, 0.818], ["O", 0.6891, 0.6779, 0.3715], ["O", 0.1426, 0.5772, 0.4335], ["Zr", 0.1684, 0.1385, 0.5937], ["Sr", 0.5219, 0.6774, 0.2736], ["Sr", 0.9149, 0.9966, 0.8653], ["O", 0.5714, 0.0413, 0.4764], ["Sr", 0.4891, 0.4372, 0.5677], ["O", 0.9614, 0.6091, 0.2532], ["O", 0.3085, 0.7576, 0.6646], ["Zr", 0.9075, 0.3054, 0.8697], ["O", 0.9496, 0.3645, 0.7189], ["Sr", 0.4451, 0.2163, 0.7028], ["Zr", 0.5813, 0.1658, 0.5937], ["O", 0.1111, 0.3054, 0.4119], ["Sr", 0.3196, 0.2525, 0.2385], ["O", 0.3512, 0.6484, 0.5506], ["O", 0.8977, 0.7113, 0.6543], ["Zr", 0.6314, 0.0082, 0.4052], ["Sr", 0.2348, 0.45, 0.4893], ["O", 0.1165, 0.0155, 0.2184], ["Sr", 0.1029, 0.0745, 0.4168], ["O", 0.1638, 0.0648, 0.8488], ["O", 0.5891, 0.3494, 0.3583], ["Sr", 0.8383, 0.0863, 0.5079], ["Zr", 0.0568, 0.7157, 0.45], ["Sr", 0.8143, 0.5659, 0.3331], ["O", 0.9839, 0.0833, 0.3334], ["Sr", 0.5088, 0.9772, 0.2681], ["O", 0.6317, 0.4581, 0.7332], ["O", 0.9306, 0.5201, 0.8627], ["O", 0.6802, 0.9538, 0.811], ["Zr", 0.6134, 0.7433, 0.8253], ["Sr", 0.3016, 0.7248, 0.368], ["O", 0.6582, 0.8988, 0.2225], ["O", 0.9651, 0.0507, 0.577], ["Sr", 0.9237, 0.0423, 0.2386], ["Zr", 0.206, 0.9762, 0.7903], ["O", 0.4991, 0.7877, 0.4345], ["Zr", 0.9712, 0.392, 0.4108], ["O", 0.8764, 0.5202, 0.4231], ["O", 0.4631, 0.5341, 0.6574], ["Sr", 0.7042, 0.7293, 0.462], ["O", 0.1546, 0.2547, 0.649], ["O", 0.1013, 0.9973, 0.7322], ["O", 0.1469, 0.4528, 0.8782], ["Sr", 0.4034, 0.8152, 0.7511], ["Sr", 0.2206, 0.5068, 0.6534], ["O", 0.6693, 0.8308, 0.9009], ["Sr", 0.8209, 0.8222, 0.7201], ["O", 0.4106, 0.758, 0.8432], ["O", 0.802, 0.7626, 0.8154], ["Sr", 0.8215, 0.4695, 0.6764], ["Zr", 0.4629, 0.506, 0.7345], ["O", 0.6458, 0.9104, 0.3293], ["O", 0.2574, 0.8176, 0.4882], ["O", 0.991, 0.8562, 0.4718], ["Sr", 0.7094, 0.4876, 0.8221], ["O", 0.3149, 0.5125, 0.3271], ["O", 0.7693, 0.2169, 0.4085], ["Sr", 0.5882, 0.0093, 0.8824], ["Sr", 0.1275, 0.5282, 0.2484], ["O", 0.7481, 0.9803, 0.6858], ["Sr", 0.8979, 0.1869, 0.6403], ["O", 0.6445, 0.2055, 0.6649], ["O", 0.5343, 0.4854, 0.2364], ["O", 0.8011, 0.9662, 0.4216], ["O", 0.1162, 0.2941, 0.2525], ["O", 0.8338, 0.1425, 0.9116], ["O", 0.7267, 0.2581, 0.8358], ["O", 0.2817, 0.2395, 0.338], ["O", 0.4029, 0.0404, 0.7665], ["O", 0.0024, 0.4715, 0.6078], ["O", 0.3594, 0.1558, 0.4268], ["O", 0.1557, 0.9439, 0.5909], ["Sr", 0.126, 0.8609, 0.2843], ["O", 0.4763, 0.0071, 0.3626], ["Sr", 0.1031, 0.2272, 0.7387], ["O", 0.969, 0.349, 0.4943], ["Sr", 0.3261, 0.0499, 0.5082], ["O", 0.465, 0.9602, 0.573], ["Sr", 0.547, 0.8097, 0.6298], ["Sr", 0.7354, 0.146, 0.7529], ["O", 0.4119, 0.2008, 0.6054], ["O", 0.3351, 0.298, 0.7617], ["O", 0.3098, 0.7548, 0.2729], ["Zr", 0.1361, 0.3097, 0.3295], ["Zr", 0.4694, 0.8322, 0.5072], ["H", 0.1265, 0.9796, 0.1862], ["H", 0.9105, 0.624, 0.2263], ["H", 0.6007, 0.5057, 0.2092], ["H", 0.6419, 0.8834, 0.1865], ["H", 0.6435, 0.7671, 0.9292], ["H", 0.3408, 0.678, 0.862], ["H", 0.1739, 0.5098, 0.9087], ["H", 0.9983, 0.6016, 0.8814]]}, "structure_after_r2scan": {"lattice_angstrom": [[10.97, 0.0, 0.0], [-5.485, 9.5, 0.0], [0.0, 0.0, 26.194]], "sites_fractional": [["W", 0.2391, 0.6777, 0.0569], ["S", 0.9063, 0.3462, 0.9961], ["S", 0.9063, 0.3445, 0.1163], ["W", 0.4066, 0.0105, 0.0555], ["S", 0.0731, 0.6769, 0.9962], ["S", 0.0724, 0.6785, 0.1166], ["W", 0.2386, 0.1766, 0.0553], ["S", 0.9049, 0.8426, 0.9958], ["S", 0.9057, 0.8446, 0.1155], ["W", 0.4045, 0.5089, 0.058], ["S", 0.0722, 0.1781, 0.9951], ["S", 0.0724, 0.1775, 0.1153], ["W", 0.5729, 0.844, 0.0579], ["S", 0.2409, 0.5117, 0.9975], ["S", 0.2369, 0.5097, 0.1173], ["W", 0.5724, 0.3439, 0.056], ["S", 0.2395, 0.01, 0.9953], ["S", 0.2414, 0.0113, 0.1148], ["W", 0.7386, 0.6767, 0.0567], ["S", 0.4057, 0.3453, 0.9962], ["S", 0.4043, 0.3403, 0.1163], ["W", 0.906, 0.0112, 0.0551], ["S", 0.569, 0.6745, 0.9989], ["S", 0.5725, 0.6759, 0.1176], ["W", 0.7404, 0.1783, 0.0558], ["S", 0.4073, 0.8427, 0.9966], ["S", 0.4051, 0.8453, 0.1168], ["W", 0.9061, 0.5116, 0.0566], ["S", 0.5735, 0.1779, 0.9956], ["S", 0.5728, 0.177, 0.1157], ["W", 0.0729, 0.8442, 0.0557], ["S", 0.7393, 0.5112, 0.9963], ["S", 0.7385, 0.51, 0.1165], ["W", 0.072, 0.3441, 0.0559], ["S", 0.7362, 0.0088, 0.997], ["S", 0.7439, 0.0148, 0.1156], ["O", 0.5174, 0.5304, 0.8471], ["O", 0.7527, 0.196, 0.5695], ["Sr", 0.0833, 0.5261, 0.7817], ["O", 0.9454, 0.621, 0.5271], ["Sr", 0.6107, 0.328, 0.4507], ["Sr", 0.4319, 0.466, 0.386], ["Sr", 0.1293, 0.8433, 0.6791], ["O", 0.8403, 0.8117, 0.2857], ["O", 0.0697, 0.786, 0.3768], ["O", 0.5624, 0.7082, 0.752], ["O", 0.6256, 0.8396, 0.5337], ["O", 0.6504, 0.36, 0.551], ["Sr", 0.2798, 0.3351, 0.8491], ["Zr", 0.3987, 0.1645, 0.3515], ["O", 0.3481, 0.0893, 0.2781], ["Sr", 0.1711, 0.7318, 0.5757], ["O", 0.2283, 0.2481, 0.5302], ["O", 0.5013, 0.4868, 0.4747], ["Zr", 0.8662, 0.415, 0.5457], ["Zr", 0.7814, 0.8801, 0.3471], ["O", 0.2699, 0.5185, 0.74], ["Sr", 0.894, 0.8038, 0.569], ["O", 0.9861, 0.4078, 0.3356], ["O", 0.1515, 0.7747, 0.7762], ["O", 0.0067, 0.2439, 0.8206], ["O", 0.6665, 0.6753, 0.3705], ["O", 0.1197, 0.5743, 0.4334], ["Zr", 0.1525, 0.1373, 0.5927], ["Sr", 0.4905, 0.6784, 0.2746], ["Sr", 0.9207, 0.998, 0.8604], ["O", 0.5429, 0.0382, 0.4746], ["Sr", 0.4698, 0.4356, 0.5654], ["O", 0.9413, 0.617, 0.2528], ["O", 0.2927, 0.7567, 0.6639], ["Zr", 0.9148, 0.309, 0.8695], ["O", 0.9309, 0.3541, 0.7199], ["Sr", 0.4305, 0.2123, 0.7037], ["Zr", 0.5611, 0.1646, 0.593], ["O", 0.0856, 0.2994, 0.411], ["Sr", 0.2897, 0.2515, 0.2393], ["O", 0.3286, 0.6472, 0.5496], ["O", 0.8909, 0.7138, 0.6566], ["Zr", 0.609, 0.0067, 0.4045], ["Sr", 0.2153, 0.4477, 0.4884], ["O", 0.0909, 0.0167, 0.2115], ["Sr", 0.0783, 0.0685, 0.4174], ["O", 0.1736, 0.0646, 0.8525], ["O", 0.5678, 0.3502, 0.3572], ["Sr", 0.8203, 0.0841, 0.5072], ["Zr", 0.0309, 0.7103, 0.4513], ["Sr", 0.8006, 0.5673, 0.3369], ["O", 0.9664, 0.0749, 0.3328], ["Sr", 0.4878, 0.9811, 0.2686], ["O", 0.6185, 0.4592, 0.7311], ["O", 0.9239, 0.5162, 0.8631], ["O", 0.696, 0.9552, 0.8119], ["Zr", 0.6138, 0.7369, 0.8284], ["Sr", 0.277, 0.7278, 0.3694], ["O", 0.6277, 0.8983, 0.2193], ["O", 0.9474, 0.0494, 0.5774], ["Sr", 0.8934, 0.0341, 0.2397], ["Zr", 0.2108, 0.975, 0.7929], ["O", 0.4761, 0.7866, 0.4329], ["Zr", 0.9486, 0.3882, 0.412], ["O", 0.852, 0.5148, 0.4253], ["O", 0.4556, 0.5455, 0.6521], ["Sr", 0.6823, 0.7274, 0.4617], ["O", 0.1419, 0.256, 0.6483], ["O", 0.108, 0.0055, 0.7365], ["O", 0.1488, 0.4664, 0.8785], ["Sr", 0.3963, 0.8051, 0.7495], ["Sr", 0.2075, 0.5084, 0.6484], ["O", 0.6868, 0.8368, 0.9033], ["Sr", 0.8098, 0.8242, 0.7208], ["O", 0.4224, 0.7652, 0.8449], ["O", 0.8002, 0.7541, 0.8148], ["Sr", 0.808, 0.4679, 0.6757], ["Zr", 0.4548, 0.5097, 0.7272], ["O", 0.6276, 0.9128, 0.3272], ["O", 0.2328, 0.8145, 0.4871], ["O", 0.9653, 0.8509, 0.4722], ["Sr", 0.7026, 0.4833, 0.8207], ["O", 0.2839, 0.508, 0.3258], ["O", 0.7474, 0.2138, 0.4106], ["Sr", 0.5993, 0.0117, 0.8801], ["Sr", 0.1001, 0.5269, 0.2545], ["O", 0.7274, 0.975, 0.6856], ["Sr", 0.8801, 0.185, 0.6395], ["O", 0.628, 0.2045, 0.664], ["O", 0.4897, 0.4889, 0.2274], ["O", 0.7784, 0.9633, 0.4199], ["O", 0.0824, 0.2872, 0.2523], ["O", 0.849, 0.1497, 0.9142], ["O", 0.7296, 0.2518, 0.8373], ["O", 0.2606, 0.2414, 0.3361], ["O", 0.4073, 0.0418, 0.7682], ["O", 0.9809, 0.4659, 0.6078], ["O", 0.3354, 0.1529, 0.4246], ["O", 0.1378, 0.9428, 0.5904], ["Sr", 0.1021, 0.8671, 0.2857], ["O", 0.456, 0.0097, 0.3614], ["Sr", 0.098, 0.2309, 0.7375], ["O", 0.9517, 0.3467, 0.4949], ["Sr", 0.308, 0.0483, 0.5065], ["O", 0.4431, 0.9591, 0.5714], ["Sr", 0.5307, 0.8143, 0.6252], ["Sr", 0.7141, 0.1379, 0.7514], ["O", 0.3925, 0.2001, 0.6061], ["O", 0.3338, 0.3121, 0.7612], ["O", 0.2906, 0.7566, 0.2738], ["Zr", 0.108, 0.3028, 0.33], ["Zr", 0.4457, 0.8305, 0.5056], ["H", 0.0976, 0.9554, 0.187], ["H", 0.8822, 0.6457, 0.2354], ["H", 0.577, 0.5142, 0.2105], ["H", 0.6029, 0.8701, 0.1844], ["H", 0.66, 0.7597, 0.9265], ["H", 0.3459, 0.6829, 0.8606], ["H", 0.1739, 0.5376, 0.9043], ["H", 0.9958, 0.6046, 0.8768]]}, "definitions": "The barrier for holes is the channel's valence edge less the insulator's, and that for electrons is the insulator's conduction edge less the channel's. By our own rule, the glass's valence edge passes over one filled level for every 20 anions, which in oxides usually puts it 0.2 to 0.7 eV under the highest, and with nitrogen can put it further. Its conduction edge passes over up to as many empty levels that are spread over fewer than ten atoms.", "run_times": ["r²SCAN and HSE06 on the channel in our DFT code, 2 runs (3 to 12 atoms): 22 to 28 s each on 16 vCPUs (AMD EPYC, Intel Xeon).", "melt, quench and vibrations of the glass with PET-MAD, 6 runs (99 atoms): 1,698 to 3,676 s each on 4 vCPUs (AMD EPYC).", "r²SCAN relaxation of the glass in our DFT code, 6 runs (99 atoms): 137 to 946 s each on 16 vCPUs (AMD EPYC, Intel Xeon).", "levels of the glass in our DFT code, once with HSE06 and twice with dielectric-dependent PBE0, 6 runs (99 atoms): 280 to 644 s each on 16 vCPUs (AMD EPYC, Intel Xeon).", "melt and quench of the film with PET-MAD, 16 runs (120 atoms): 625 to 4,192 s each on 4 vCPUs (AMD EPYC, Intel Xeon).", "relaxation of the sheet on the film with PET-MAD and D3, 16 runs (156 atoms): 292 to 916 s each on 4 vCPUs (AMD EPYC).", "r²SCAN+rVV10 relaxation of the stack in our DFT code, 15 runs (156 atoms): 89 to 146 s each on 16 vCPUs (AMD EPYC, Intel Xeon).", "r²SCAN+rVV10 relaxation of the stack in our DFT code, with no result as it stopped with an error, 2 runs: 159 to 172 s each on 16 vCPUs (AMD EPYC)."]}